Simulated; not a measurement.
{"material": "amorphous Al₀.₆Hf₀.₄O₁.₂₄N₀.₃₁ on GaN", "family": "amorphous insulators on GaN and silicon carbide", "design": {"channel": "GaN", "host": "Al", "guest": "Hf", "share": 0.4, "nitrogen": 0.2}, "what": "one periodic stack of amorphous Al₀.₆Hf₀.₄O₁.₂₄N₀.₃₁ and GaN(0001), with two interfaces", "formula": "Al28Ga120Hf19H18N136O65", "method": "Quenched from the melt with the learned potential PET-MAD, and partly relaxed in r²SCAN with the channel's inner planes held. The barriers use this stack's line-up, HSE06 edges for the channel, and dielectric-dependent PBE0 edges for the vibrating glass. The channel is two mirrored halves, whose backs are capped with hydrogen and face each other across a gap.", "check_against_measurements": {"summary": "Barriers for holes were compared with 18 photoemission values from three groups, mostly of simple oxides on GaN. A change of insulator within one group's values was 0.63 eV off, against 1.03 eV for predicting no change, but among the metal oxides alone it was hardly better than predicting no change. Barriers for electrons failed the same check (1.6 eV off, no better than no change), and oxynitrides, the interface's own dipole and the other properties are unchecked.", "properties": {"barrier for holes": {"bar": "missed, with an error in a change of 0.63 eV, where 0.5 was allowed and predicting no change gives 1.03", "least_change_taken_as_resolved": "0.65 eV"}}, "failed": {"barrier for electrons": "an error in a change of 1.63 eV, against a bar of 0.50 and 1.60 for predicting no change"}}, "known_limit": "Against 12 measured cases on GaN and SiC, ten of this method's conduction edges were within about 0.8 eV, as often high as low. MgO's was about 3 eV too low, and that of an oxide of Al and Ti 1.5 eV too high. So a change in the barrier for electrons between insulators was no better than predicting none.", "caveats": ["By our own rule, a cell is partly crystallised if its cations' strongest Bragg peak is over half a perfect crystal's. Glassy ones have 0.15 to 0.4 of it, and some lie between.", "The hybrid's gaps of these glasses can miss those of real films by about 2 eV either way. Silica's is 9.9 eV against a measured 8.9 (Afanas'ev and Stesmans, 2000), and MgO's barriers on GaN are 2.3 eV for holes and 0.1 for electrons, against a measured 1.2 and 2.8 (Supardan and colleagues, 2019)."], "against_photoemission": "This very pair wasn't compared. In the check's Al₂O₃ on GaN, the insulator's conduction edge over the channel's valence edge is 0.13 eV above the median of 3 series of measurements (whose values span 0.8 eV), and the barrier for holes is within 0.1 eV of the median of 2 series of measurements (whose values span 0.8 eV). In the check's Al₀.₆₄Ti₀.₃₆O₁.₆₈ on GaN, the insulator's conduction edge over the channel's valence edge is 1.55 eV above one group's measured value, and the barrier for holes is 0.66 eV above one group's measured value. Nitrogen moves the valence edge, and this design may miss by another amount.", "quench_ps": 13.8, "partly_crystallised": false, "strongest_bragg_peak_of_the_cations": 0.328, "barriers_ev": {"electrons": 2.169, "holes": 0.184}, "r2scan_gap_at_one_k_point_ev": 1.39, "largest_force_left_ev_angstrom": 0.065, "structure_from_learned_potential": {"lattice_angstrom": [[9.567, 5.524, 0.0], [-9.567, 5.524, 0.0], [0.0, 0.0, 45.919]], "sites_fractional": [["Ga", 0.0035, 0.5109, 0.6122], ["Ga", 0.1781, 0.8414, 0.6082], ["Ga", 0.0081, 0.006, 0.6115], ["Ga", 0.1741, 0.3389, 0.613], ["Ga", 0.3455, 0.6704, 0.6123], ["Ga", 0.3388, 0.1693, 0.61], ["Ga", 0.5117, 0.51, 0.6118], ["Ga", 0.6742, 0.8384, 0.6096], ["Ga", 0.5094, 0.0014, 0.6087], ["Ga", 0.6697, 0.3394, 0.6098], ["Ga", 0.8436, 0.6778, 0.6074], ["Ga", 0.8443, 0.1725, 0.6142], ["N", 0.1752, 0.6695, 0.5983], ["N", 0.3439, 0.0055, 0.5955], ["N", 0.1723, 0.1733, 0.5973], ["N", 0.3403, 0.5018, 0.5979], ["N", 0.5067, 0.8342, 0.5956], ["N", 0.5043, 0.34, 0.5969], ["N", 0.6738, 0.6723, 0.596], ["N", 0.841, 0.0065, 0.5974], ["N", 0.6771, 0.1738, 0.5985], ["N", 0.838, 0.5056, 0.5966], ["N", 0.0121, 0.8436, 0.5956], ["N", 0.0073, 0.3435, 0.5997], ["Ga", 0.168, 0.6662, 0.5548], ["Ga", 0.3347, 0.001, 0.5535], ["Ga", 0.1671, 0.1678, 0.5547], ["Ga", 0.334, 0.4998, 0.5551], ["Ga", 0.5003, 0.8326, 0.5538], ["Ga", 0.5002, 0.3345, 0.5544], ["Ga", 0.6665, 0.6669, 0.5538], ["Ga", 0.8345, 0.0013, 0.5548], ["Ga", 0.6689, 0.1677, 0.5549], ["Ga", 0.8342, 0.5003, 0.554], ["Ga", 0.0018, 0.8357, 0.5535], ["Ga", 0.001, 0.3345, 0.5557], ["N", 0.0, 0.5, 0.5405], ["N", 0.1667, 0.8333, 0.5405], ["N", 0.0, 0.0, 0.5405], ["N", 0.1667, 0.3333, 0.5405], ["N", 0.3333, 0.6667, 0.5405], ["N", 0.3333, 0.1667, 0.5405], ["N", 0.5, 0.5, 0.5405], ["N", 0.6667, 0.8333, 0.5405], ["N", 0.5, 0.0, 0.5405], ["N", 0.6667, 0.3333, 0.5405], ["N", 0.8333, 0.6667, 0.5405], ["N", 0.8333, 0.1667, 0.5405], ["Ga", 0.0, 0.5, 0.4979], ["Ga", 0.1667, 0.8333, 0.4979], ["Ga", 0.0, 0.0, 0.4979], ["Ga", 0.1667, 0.3333, 0.4979], ["Ga", 0.3333, 0.6667, 0.4979], ["Ga", 0.3333, 0.1667, 0.4979], ["Ga", 0.5, 0.5, 0.4979], ["Ga", 0.6667, 0.8333, 0.4979], ["Ga", 0.5, 0.0, 0.4979], ["Ga", 0.6667, 0.3333, 0.4979], ["Ga", 0.8333, 0.6667, 0.4979], ["Ga", 0.8333, 0.1667, 0.4979], ["N", 0.1667, 0.6667, 0.484], ["N", 0.3333, 1.0, 0.484], ["N", 0.1667, 0.1667, 0.484], ["N", 0.3333, 0.5, 0.484], ["N", 0.5, 0.8333, 0.484], ["N", 0.5, 0.3333, 0.484], ["N", 0.6667, 0.6667, 0.484], ["N", 0.8333, 1.0, 0.484], ["N", 0.6667, 0.1667, 0.484], ["N", 0.8333, 0.5, 0.484], ["N", 0.0, 0.8333, 0.484], ["N", 1.0, 0.3333, 0.484], ["Ga", 0.1667, 0.6667, 0.4413], ["Ga", 0.3333, 1.0, 0.4413], ["Ga", 0.1667, 0.1667, 0.4413], ["Ga", 0.3333, 0.5, 0.4413], ["Ga", 0.5, 0.8333, 0.4413], ["Ga", 0.5, 0.3333, 0.4413], ["Ga", 0.6667, 0.6667, 0.4413], ["Ga", 0.8333, 1.0, 0.4413], ["Ga", 0.6667, 0.1667, 0.4413], ["Ga", 0.8333, 0.5, 0.4413], ["Ga", 0.0, 0.8333, 0.4413], ["Ga", 1.0, 0.3333, 0.4413], ["N", 0.0, 0.5, 0.4274], ["N", 0.1667, 0.8333, 0.4274], ["N", 0.0, 0.0, 0.4274], ["N", 0.1667, 0.3333, 0.4274], ["N", 0.3333, 0.6667, 0.4274], ["N", 0.3333, 0.1667, 0.4274], ["N", 0.5, 0.5, 0.4274], ["N", 0.6667, 0.8333, 0.4274], ["N", 0.5, 0.0, 0.4274], ["N", 0.6667, 0.3333, 0.4274], ["N", 0.8333, 0.6667, 0.4274], ["N", 0.8333, 0.1667, 0.4274], ["Ga", 0.0, 0.5, 0.3848], ["Ga", 0.1667, 0.8333, 0.3848], ["Ga", 0.0, 0.0, 0.3848], ["Ga", 0.1667, 0.3333, 0.3848], ["Ga", 0.3333, 0.6667, 0.3848], ["Ga", 0.3333, 0.1667, 0.3848], ["Ga", 0.5, 0.5, 0.3848], ["Ga", 0.6667, 0.8333, 0.3848], ["Ga", 0.5, 0.0, 0.3848], ["Ga", 0.6667, 0.3333, 0.3848], ["Ga", 0.8333, 0.6667, 0.3848], ["Ga", 0.8333, 0.1667, 0.3848], ["N", 0.1667, 0.6667, 0.3708], ["N", 0.3333, 1.0, 0.3708], ["N", 0.1667, 0.1667, 0.3708], ["N", 0.3333, 0.5, 0.3708], ["N", 0.5, 0.8333, 0.3708], ["N", 0.5, 0.3333, 0.3708], ["N", 0.6667, 0.6667, 0.3708], ["N", 0.8333, 1.0, 0.3708], ["N", 0.6667, 0.1667, 0.3708], ["N", 0.8333, 0.5, 0.3708], ["N", 0.0, 0.8333, 0.3708], ["N", 1.0, 0.3333, 0.3708], ["H", 0.3333, 1.0, 0.3486], ["H", 0.1667, 0.1667, 0.3486], ["H", 0.3333, 0.5, 0.3486], ["H", 0.5, 0.8333, 0.3486], ["H", 0.6667, 0.6667, 0.3486], ["H", 0.6667, 0.1667, 0.3486], ["H", 0.8333, 0.5, 0.3486], ["H", 0.0, 0.8333, 0.3486], ["H", 1.0, 0.3333, 0.3486], ["Ga", 0.9939, 0.4981, 0.9987], ["Ga", 0.161, 0.831, 0.9984], ["Ga", 0.9932, 0.9921, 0.9962], ["Ga", 0.1659, 0.3337, 0.0009], ["Ga", 0.3224, 0.6616, 0.9998], ["Ga", 0.328, 0.163, 0.0023], ["Ga", 0.4951, 0.5027, 0.0032], ["Ga", 0.6615, 0.8266, 0.0069], ["Ga", 0.495, 0.9987, 0.0029], ["Ga", 0.6666, 0.3279, 0.9982], ["Ga", 0.8265, 0.6604, 0.0011], ["Ga", 0.8365, 0.1632, 0.995], ["N", 0.1592, 0.6653, 0.014], ["N", 0.3269, 0.9962, 0.0153], ["N", 0.1567, 0.1597, 0.013], ["N", 0.3269, 0.4998, 0.0159], ["N", 0.4937, 0.8281, 0.0133], ["N", 0.4989, 0.3324, 0.0126], ["N", 0.6664, 0.6647, 0.0169], ["N", 0.8312, 0.9962, 0.0126], ["N", 0.6694, 0.1629, 0.0131], ["N", 0.8271, 0.4949, 0.0139], ["N", 0.9944, 0.8305, 0.0128], ["N", 0.996, 0.3308, 0.0122], ["Ga", 0.1651, 0.6665, 0.0563], ["Ga", 0.3315, 0.9988, 0.0573], ["Ga", 0.1645, 0.1654, 0.0563], ["Ga", 0.332, 0.5002, 0.0575], ["Ga", 0.4976, 0.8321, 0.0574], ["Ga", 0.5009, 0.3331, 0.0563], ["Ga", 0.6675, 0.6658, 0.0587], ["Ga", 0.8356, 0.0021, 0.0563], ["Ga", 0.6687, 0.1673, 0.0559], ["Ga", 0.8329, 0.4991, 0.0564], ["Ga", 0.9999, 0.8338, 0.0558], ["Ga", 0.9991, 0.3333, 0.0556], ["N", 0.0, 0.5, 0.0705], ["N", 0.1667, 0.8333, 0.0705], ["N", 0.0, 0.0, 0.0705], ["N", 0.1667, 0.3333, 0.0705], ["N", 0.3333, 0.6667, 0.0705], ["N", 0.3333, 0.1667, 0.0705], ["N", 0.5, 0.5, 0.0705], ["N", 0.6667, 0.8333, 0.0705], ["N", 0.5, 0.0, 0.0705], ["N", 0.6667, 0.3333, 0.0705], ["N", 0.8333, 0.6667, 0.0705], ["N", 0.8333, 0.1667, 0.0705], ["Ga", 0.0, 0.5, 0.1131], ["Ga", 0.1667, 0.8333, 0.1131], ["Ga", 0.0, 0.0, 0.1131], ["Ga", 0.1667, 0.3333, 0.1131], ["Ga", 0.3333, 0.6667, 0.1131], ["Ga", 0.3333, 0.1667, 0.1131], ["Ga", 0.5, 0.5, 0.1131], ["Ga", 0.6667, 0.8333, 0.1131], ["Ga", 0.5, 0.0, 0.1131], ["Ga", 0.6667, 0.3333, 0.1131], ["Ga", 0.8333, 0.6667, 0.1131], ["Ga", 0.8333, 0.1667, 0.1131], ["N", 0.1667, 0.6667, 0.1271], ["N", 0.3333, 1.0, 0.1271], ["N", 0.1667, 0.1667, 0.1271], ["N", 0.3333, 0.5, 0.1271], ["N", 0.5, 0.8333, 0.1271], ["N", 0.5, 0.3333, 0.1271], ["N", 0.6667, 0.6667, 0.1271], ["N", 0.8333, 1.0, 0.1271], ["N", 0.6667, 0.1667, 0.1271], ["N", 0.8333, 0.5, 0.1271], ["N", 0.0, 0.8333, 0.1271], ["N", 1.0, 0.3333, 0.1271], ["Ga", 0.1667, 0.6667, 0.1697], ["Ga", 0.3333, 1.0, 0.1697], ["Ga", 0.1667, 0.1667, 0.1697], ["Ga", 0.3333, 0.5, 0.1697], ["Ga", 0.5, 0.8333, 0.1697], ["Ga", 0.5, 0.3333, 0.1697], ["Ga", 0.6667, 0.6667, 0.1697], ["Ga", 0.8333, 1.0, 0.1697], ["Ga", 0.6667, 0.1667, 0.1697], ["Ga", 0.8333, 0.5, 0.1697], ["Ga", 0.0, 0.8333, 0.1697], ["Ga", 1.0, 0.3333, 0.1697], ["N", 0.0, 0.5, 0.1836], ["N", 0.1667, 0.8333, 0.1836], ["N", 0.0, 0.0, 0.1836], ["N", 0.1667, 0.3333, 0.1836], ["N", 0.3333, 0.6667, 0.1836], ["N", 0.3333, 0.1667, 0.1836], ["N", 0.5, 0.5, 0.1836], ["N", 0.6667, 0.8333, 0.1836], ["N", 0.5, 0.0, 0.1836], ["N", 0.6667, 0.3333, 0.1836], ["N", 0.8333, 0.6667, 0.1836], ["N", 0.8333, 0.1667, 0.1836], ["Ga", 0.0, 0.5, 0.2262], ["Ga", 0.1667, 0.8333, 0.2262], ["Ga", 0.0, 0.0, 0.2262], ["Ga", 0.1667, 0.3333, 0.2262], ["Ga", 0.3333, 0.6667, 0.2262], ["Ga", 0.3333, 0.1667, 0.2262], ["Ga", 0.5, 0.5, 0.2262], ["Ga", 0.6667, 0.8333, 0.2262], ["Ga", 0.5, 0.0, 0.2262], ["Ga", 0.6667, 0.3333, 0.2262], ["Ga", 0.8333, 0.6667, 0.2262], ["Ga", 0.8333, 0.1667, 0.2262], ["N", 0.1667, 0.6667, 0.2402], ["N", 0.3333, 1.0, 0.2402], ["N", 0.1667, 0.1667, 0.2402], ["N", 0.3333, 0.5, 0.2402], ["N", 0.5, 0.8333, 0.2402], ["N", 0.5, 0.3333, 0.2402], ["N", 0.6667, 0.6667, 0.2402], ["N", 0.8333, 1.0, 0.2402], ["N", 0.6667, 0.1667, 0.2402], ["N", 0.8333, 0.5, 0.2402], ["N", 0.0, 0.8333, 0.2402], ["N", 1.0, 0.3333, 0.2402], ["H", 0.3333, 1.0, 0.2624], ["H", 0.1667, 0.1667, 0.2624], ["H", 0.3333, 0.5, 0.2624], ["H", 0.5, 0.8333, 0.2624], ["H", 0.6667, 0.6667, 0.2624], ["H", 0.6667, 0.1667, 0.2624], ["H", 0.8333, 0.5, 0.2624], ["H", 0.0, 0.8333, 0.2624], ["H", 1.0, 0.3333, 0.2624], ["Hf", 0.3568, 0.9873, 0.6729], ["O", 0.3356, 0.5439, 0.7599], ["Al", 0.8085, 0.4538, 0.6735], ["O", 0.5129, 0.5816, 0.9677], ["N", 0.838, 0.1407, 0.9537], ["O", 0.6611, 0.3667, 0.6503], ["O", 0.035, 0.7452, 0.7026], ["O", 0.0984, 0.4623, 0.7948], ["N", 0.84, 0.3392, 0.6966], ["Al", 0.7633, 0.7675, 0.8253], ["O", 0.6899, 0.9943, 0.6927], ["O", 0.7638, 0.5719, 0.6911], ["O", 0.3792, 0.3473, 0.689], ["Al", 0.325, 0.0026, 0.9463], ["O", 0.8181, 0.8444, 0.6942], ["O", 0.0037, 0.0997, 0.8227], ["Al", 0.2935, 0.6367, 0.878], ["Hf", 0.3565, 0.6928, 0.7258], ["Al", 0.2668, 0.2485, 0.9413], ["O", 0.9794, 0.514, 0.9589], ["O", 0.1505, 0.7414, 0.8012], ["Al", 0.9382, 0.7991, 0.9385], ["N", 0.3798, 0.7286, 0.8062], ["O", 0.3991, 0.053, 0.9112], ["O", 0.1302, 0.1817, 0.9151], ["O", 0.3898, 0.6655, 0.6511], ["Hf", 0.5303, 0.9042, 0.8333], ["O", 0.6852, 0.3129, 0.9581], ["O", 0.5723, 0.3125, 0.8368], ["Al", 0.192, 0.6102, 0.8153], ["O", 0.4758, 0.011, 0.9632], ["O", 0.8028, 0.6599, 0.9609], ["O", 0.7554, 0.2764, 0.785], ["O", 0.5094, 0.3163, 0.7733], ["Al", 0.1606, 0.3998, 0.7677], ["O", 0.9738, 0.5468, 0.6534], ["O", 0.9942, 0.8188, 0.75], ["Hf", 0.6517, 0.0604, 0.7731], ["O", 0.7187, 0.0581, 0.8132], ["O", 0.3442, 0.2721, 0.8678], ["Al", 0.0171, 0.7249, 0.665], ["O", 0.6784, 0.1673, 0.736], ["Hf", 0.6947, 0.8387, 0.7286], ["O", 0.9366, 0.8464, 0.8039], ["Al", 0.4963, 0.299, 0.6703], ["Hf", 0.9635, 0.6944, 0.7864], ["O", 0.8677, 0.7199, 0.647], ["O", 0.213, 0.349, 0.9619], ["N", 0.6925, 0.4829, 0.9011], ["N", 0.722, 0.8872, 0.8474], ["Hf", 0.8247, 0.4384, 0.9239], ["Al", 0.1603, 0.8875, 0.7321], ["Al", 0.9832, 0.1628, 0.7394], ["Al", 0.5248, 0.8323, 0.6701], ["Al", 0.3967, 0.1358, 0.781], ["O", 0.5301, 0.6653, 0.9155], ["Al", 0.4314, 0.9168, 0.891], ["O", 0.6911, 0.2399, 0.9034], ["O", 0.5784, 0.9449, 0.9138], ["O", 0.0174, 0.0275, 0.652], ["Al", 0.9453, 0.093, 0.9286], ["O", 0.3887, 0.8425, 0.6948], ["N", 0.0164, 0.1538, 0.7006], ["Al", 0.2086, 0.3045, 0.8835], ["O", 0.5418, 0.5388, 0.6533], ["O", 0.3638, 0.4377, 0.8154], ["O", 0.2825, 0.648, 0.9598], ["Al", 0.3237, 0.833, 0.7821], ["O", 0.5352, 0.846, 0.7496], ["N", 0.0241, 0.3509, 0.7379], ["O", 0.2418, 0.5177, 0.6987], ["O", 0.2253, 0.0163, 0.702], ["Al", 0.8681, 0.6787, 0.7232], ["Al", 0.0097, 0.4088, 0.8663], ["Al", 0.7169, 0.6918, 0.6687], ["O", 0.1959, 0.3526, 0.6547], ["O", 0.1507, 0.571, 0.852], ["Al", 0.4385, 0.5985, 0.7965], ["O", 0.875, 0.1717, 0.6538], ["Hf", 0.624, 0.5684, 0.9321], ["N", 0.3446, 0.1538, 0.6505], ["O", 0.8519, 0.3161, 0.8446], ["O", 0.0521, 0.2736, 0.8652], ["Hf", 0.6554, 0.1177, 0.9382], ["O", 0.2354, 0.0209, 0.7622], ["N", 0.1575, 0.8463, 0.9569], ["O", 0.1143, 0.2096, 0.7669], ["O", 0.7079, 0.6716, 0.74], ["O", 0.5237, 0.7066, 0.6999], ["N", 0.2576, 0.48, 0.8973], ["Hf", 0.6616, 0.8426, 0.8906], ["Hf", 0.1909, 0.1588, 0.6783], ["Hf", 0.0984, 0.0527, 0.7933], ["O", 0.8482, 0.0419, 0.895], ["Hf", 0.5221, 0.2163, 0.8784], ["O", 0.501, 0.963, 0.6481], ["Al", 0.8302, 0.6573, 0.8867], ["O", 0.6836, 0.8356, 0.6505], ["N", 0.4642, 0.7794, 0.8687], ["Al", 0.8612, 0.0158, 0.6733], ["Hf", 0.1249, 0.6748, 0.9332], ["O", 0.2933, 0.1519, 0.8105], ["N", 0.97, 0.686, 0.9124], ["O", 0.7983, 0.5229, 0.806], ["O", 0.4226, 0.3879, 0.9284], ["Al", 0.7438, 0.3486, 0.82], ["Al", 0.683, 0.1553, 0.6978], ["O", 0.967, 0.967, 0.9535], ["Hf", 0.8662, 0.1071, 0.8473], ["N", 0.8496, 0.5468, 0.7514], ["Al", 0.368, 0.506, 0.6723], ["O", 0.8176, 0.6949, 0.852], ["O", 0.2498, 0.7858, 0.7456], ["Hf", 0.3434, 0.5331, 0.9366], ["O", 0.7899, 0.7693, 0.9114], ["N", 0.4978, 0.0418, 0.8591], ["O", 0.9799, 0.451, 0.9009], ["O", 0.273, 0.7587, 0.902], ["N", 0.4612, 0.0123, 0.7887], ["O", 0.1786, 0.8422, 0.6491], ["Al", 0.3992, 0.3142, 0.8305], ["O", 0.5314, 0.1689, 0.689], ["Hf", 0.847, 0.3639, 0.745], ["Hf", 0.6541, 0.5162, 0.7734], ["Hf", 0.0363, 0.3464, 0.6903], ["O", 0.3078, 0.1411, 0.9615], ["O", 0.8229, 0.0201, 0.7517], ["N", 0.627, 0.6541, 0.798]]}, "structure_after_r2scan": {"lattice_angstrom": [[9.567, 5.524, 0.0], [-9.567, 5.524, 0.0], [0.0, 0.0, 45.919]], "sites_fractional": [["Ga", 0.0013, 0.5096, 0.6125], ["Ga", 0.1761, 0.8402, 0.6087], ["Ga", 0.0064, 0.0048, 0.6118], ["Ga", 0.1729, 0.3381, 0.6135], ["Ga", 0.3438, 0.6693, 0.6125], ["Ga", 0.3366, 0.1676, 0.6106], ["Ga", 0.5101, 0.5095, 0.6122], ["Ga", 0.6726, 0.8377, 0.6099], ["Ga", 0.507, 0.9999, 0.6091], ["Ga", 0.6673, 0.3382, 0.6103], ["Ga", 0.8415, 0.6768, 0.6076], ["Ga", 0.8425, 0.1706, 0.6143], ["N", 0.1733, 0.6684, 0.5984], ["N", 0.342, 0.0039, 0.5957], ["N", 0.1705, 0.1724, 0.5974], ["N", 0.3391, 0.5011, 0.5979], ["N", 0.5054, 0.8334, 0.5957], ["N", 0.5026, 0.3392, 0.5971], ["N", 0.6723, 0.6717, 0.596], ["N", 0.8397, 0.0053, 0.5973], ["N", 0.675, 0.1727, 0.5987], ["N", 0.8359, 0.5044, 0.5967], ["N", 0.0106, 0.8424, 0.5956], ["N", 0.006, 0.3425, 0.5998], ["Ga", 0.1678, 0.6662, 0.5551], ["Ga", 0.3345, 0.0008, 0.5538], ["Ga", 0.1669, 0.1677, 0.555], ["Ga", 0.3339, 0.4996, 0.5553], ["Ga", 0.5003, 0.8326, 0.554], ["Ga", 0.4999, 0.3345, 0.5547], ["Ga", 0.6663, 0.6669, 0.554], ["Ga", 0.8344, 0.001, 0.5549], ["Ga", 0.6686, 0.1676, 0.5552], ["Ga", 0.8338, 0.5001, 0.5542], ["Ga", 0.0018, 0.8357, 0.5537], ["Ga", 0.001, 0.3345, 0.5559], ["N", 0.0, 0.5, 0.5405], ["N", 0.1667, 0.8333, 0.5405], ["N", 0.0, 0.0, 0.5405], ["N", 0.1667, 0.3333, 0.5405], ["N", 0.3333, 0.6667, 0.5405], ["N", 0.3333, 0.1667, 0.5405], ["N", 0.5, 0.5, 0.5405], ["N", 0.6667, 0.8333, 0.5405], ["N", 0.5, 0.0, 0.5405], ["N", 0.6667, 0.3333, 0.5405], ["N", 0.8333, 0.6667, 0.5405], ["N", 0.8333, 0.1667, 0.5405], ["Ga", 0.0, 0.5, 0.4979], ["Ga", 0.1667, 0.8333, 0.4979], ["Ga", 0.0, 0.0, 0.4979], ["Ga", 0.1667, 0.3333, 0.4979], ["Ga", 0.3333, 0.6667, 0.4979], ["Ga", 0.3333, 0.1667, 0.4979], ["Ga", 0.5, 0.5, 0.4979], ["Ga", 0.6667, 0.8333, 0.4979], ["Ga", 0.5, 0.0, 0.4979], ["Ga", 0.6667, 0.3333, 0.4979], ["Ga", 0.8333, 0.6667, 0.4979], ["Ga", 0.8333, 0.1667, 0.4979], ["N", 0.1667, 0.6667, 0.484], ["N", 0.3333, 1.0, 0.484], ["N", 0.1667, 0.1667, 0.484], ["N", 0.3333, 0.5, 0.484], ["N", 0.5, 0.8333, 0.484], ["N", 0.5, 0.3333, 0.484], ["N", 0.6667, 0.6667, 0.484], ["N", 0.8333, 1.0, 0.484], ["N", 0.6667, 0.1667, 0.484], ["N", 0.8333, 0.5, 0.484], ["N", 0.0, 0.8333, 0.484], ["N", 1.0, 0.3333, 0.484], ["Ga", 0.1667, 0.6667, 0.4413], ["Ga", 0.3333, 1.0, 0.4413], ["Ga", 0.1667, 0.1667, 0.4413], ["Ga", 0.3333, 0.5, 0.4413], ["Ga", 0.5, 0.8333, 0.4413], ["Ga", 0.5, 0.3333, 0.4413], ["Ga", 0.6667, 0.6667, 0.4413], ["Ga", 0.8333, 1.0, 0.4413], ["Ga", 0.6667, 0.1667, 0.4413], ["Ga", 0.8333, 0.5, 0.4413], ["Ga", 0.0, 0.8333, 0.4413], ["Ga", 1.0, 0.3333, 0.4413], ["N", 0.0, 0.5, 0.4274], ["N", 0.1667, 0.8333, 0.4274], ["N", 0.0, 0.0, 0.4274], ["N", 0.1667, 0.3333, 0.4274], ["N", 0.3333, 0.6667, 0.4274], ["N", 0.3333, 0.1667, 0.4274], ["N", 0.5, 0.5, 0.4274], ["N", 0.6667, 0.8333, 0.4274], ["N", 0.5, 0.0, 0.4274], ["N", 0.6667, 0.3333, 0.4274], ["N", 0.8333, 0.6667, 0.4274], ["N", 0.8333, 0.1667, 0.4274], ["Ga", 0.0, 0.5, 0.3848], ["Ga", 0.1667, 0.8333, 0.3848], ["Ga", 0.0, 0.0, 0.3848], ["Ga", 0.1667, 0.3333, 0.3848], ["Ga", 0.3333, 0.6667, 0.3848], ["Ga", 0.3333, 0.1667, 0.3848], ["Ga", 0.5, 0.5, 0.3848], ["Ga", 0.6667, 0.8333, 0.3848], ["Ga", 0.5, 0.0, 0.3848], ["Ga", 0.6667, 0.3333, 0.3848], ["Ga", 0.8333, 0.6667, 0.3848], ["Ga", 0.8333, 0.1667, 0.3848], ["N", 0.1667, 0.6667, 0.3708], ["N", 0.3333, 1.0, 0.3708], ["N", 0.1667, 0.1667, 0.3708], ["N", 0.3333, 0.5, 0.3708], ["N", 0.5, 0.8333, 0.3708], ["N", 0.5, 0.3333, 0.3708], ["N", 0.6667, 0.6667, 0.3708], ["N", 0.8333, 1.0, 0.3708], ["N", 0.6667, 0.1667, 0.3708], ["N", 0.8333, 0.5, 0.3708], ["N", 0.0, 0.8333, 0.3708], ["N", 1.0, 0.3333, 0.3708], ["H", 0.3333, 1.0, 0.3486], ["H", 0.1667, 0.1667, 0.3486], ["H", 0.3333, 0.5, 0.3486], ["H", 0.5, 0.8333, 0.3486], ["H", 0.6667, 0.6667, 0.3486], ["H", 0.6667, 0.1667, 0.3486], ["H", 0.8333, 0.5, 0.3486], ["H", 0.0, 0.8333, 0.3486], ["H", 1.0, 0.3333, 0.3486], ["Ga", 0.9919, 0.496, 0.9985], ["Ga", 0.1598, 0.83, 0.998], ["Ga", 0.9898, 0.9916, 0.9967], ["Ga", 0.1639, 0.3335, 0.0011], ["Ga", 0.3205, 0.6627, 0.9997], ["Ga", 0.3264, 0.1627, 0.0016], ["Ga", 0.4982, 0.5097, 0.0028], ["Ga", 0.6487, 0.8079, 0.0009], ["Ga", 0.4933, 0.9972, 0.0025], ["Ga", 0.6653, 0.3278, 0.9984], ["Ga", 0.8295, 0.6619, 0.0025], ["Ga", 0.832, 0.1579, 0.9951], ["N", 0.1565, 0.6638, 0.014], ["N", 0.3261, 0.9966, 0.0149], ["N", 0.156, 0.1601, 0.0131], ["N", 0.3271, 0.5004, 0.0154], ["N", 0.4919, 0.8273, 0.0133], ["N", 0.497, 0.3346, 0.0118], ["N", 0.6689, 0.6618, 0.0182], ["N", 0.8215, 0.9863, 0.0115], ["N", 0.6667, 0.1622, 0.0132], ["N", 0.8269, 0.4936, 0.0142], ["N", 0.9966, 0.8327, 0.0135], ["N", 0.9933, 0.3283, 0.0123], ["Ga", 0.1648, 0.6665, 0.0561], ["Ga", 0.3315, 0.9987, 0.0569], ["Ga", 0.1641, 0.1652, 0.0561], ["Ga", 0.3322, 0.5004, 0.0572], ["Ga", 0.4989, 0.8322, 0.0565], ["Ga", 0.5008, 0.334, 0.0559], ["Ga", 0.6679, 0.6669, 0.0588], ["Ga", 0.8322, 0.9986, 0.055], ["Ga", 0.6683, 0.1667, 0.0558], ["Ga", 0.8328, 0.499, 0.0564], ["Ga", 0.0003, 0.8343, 0.056], ["Ga", 0.9983, 0.3327, 0.0554], ["N", 0.0, 0.5, 0.0705], ["N", 0.1667, 0.8333, 0.0705], ["N", 0.0, 0.0, 0.0705], ["N", 0.1667, 0.3333, 0.0705], ["N", 0.3333, 0.6667, 0.0705], ["N", 0.3333, 0.1667, 0.0705], ["N", 0.5, 0.5, 0.0705], ["N", 0.6667, 0.8333, 0.0705], ["N", 0.5, 0.0, 0.0705], ["N", 0.6667, 0.3333, 0.0705], ["N", 0.8333, 0.6667, 0.0705], ["N", 0.8333, 0.1667, 0.0705], ["Ga", 0.0, 0.5, 0.1131], ["Ga", 0.1667, 0.8333, 0.1131], ["Ga", 0.0, 0.0, 0.1131], ["Ga", 0.1667, 0.3333, 0.1131], ["Ga", 0.3333, 0.6667, 0.1131], ["Ga", 0.3333, 0.1667, 0.1131], ["Ga", 0.5, 0.5, 0.1131], ["Ga", 0.6667, 0.8333, 0.1131], ["Ga", 0.5, 0.0, 0.1131], ["Ga", 0.6667, 0.3333, 0.1131], ["Ga", 0.8333, 0.6667, 0.1131], ["Ga", 0.8333, 0.1667, 0.1131], ["N", 0.1667, 0.6667, 0.1271], ["N", 0.3333, 1.0, 0.1271], ["N", 0.1667, 0.1667, 0.1271], ["N", 0.3333, 0.5, 0.1271], ["N", 0.5, 0.8333, 0.1271], ["N", 0.5, 0.3333, 0.1271], ["N", 0.6667, 0.6667, 0.1271], ["N", 0.8333, 1.0, 0.1271], ["N", 0.6667, 0.1667, 0.1271], ["N", 0.8333, 0.5, 0.1271], ["N", 0.0, 0.8333, 0.1271], ["N", 1.0, 0.3333, 0.1271], ["Ga", 0.1667, 0.6667, 0.1697], ["Ga", 0.3333, 1.0, 0.1697], ["Ga", 0.1667, 0.1667, 0.1697], ["Ga", 0.3333, 0.5, 0.1697], ["Ga", 0.5, 0.8333, 0.1697], ["Ga", 0.5, 0.3333, 0.1697], ["Ga", 0.6667, 0.6667, 0.1697], ["Ga", 0.8333, 1.0, 0.1697], ["Ga", 0.6667, 0.1667, 0.1697], ["Ga", 0.8333, 0.5, 0.1697], ["Ga", 0.0, 0.8333, 0.1697], ["Ga", 1.0, 0.3333, 0.1697], ["N", 0.0, 0.5, 0.1836], ["N", 0.1667, 0.8333, 0.1836], ["N", 0.0, 0.0, 0.1836], ["N", 0.1667, 0.3333, 0.1836], ["N", 0.3333, 0.6667, 0.1836], ["N", 0.3333, 0.1667, 0.1836], ["N", 0.5, 0.5, 0.1836], ["N", 0.6667, 0.8333, 0.1836], ["N", 0.5, 0.0, 0.1836], ["N", 0.6667, 0.3333, 0.1836], ["N", 0.8333, 0.6667, 0.1836], ["N", 0.8333, 0.1667, 0.1836], ["Ga", 0.0, 0.5, 0.2262], ["Ga", 0.1667, 0.8333, 0.2262], ["Ga", 0.0, 0.0, 0.2262], ["Ga", 0.1667, 0.3333, 0.2262], ["Ga", 0.3333, 0.6667, 0.2262], ["Ga", 0.3333, 0.1667, 0.2262], ["Ga", 0.5, 0.5, 0.2262], ["Ga", 0.6667, 0.8333, 0.2262], ["Ga", 0.5, 0.0, 0.2262], ["Ga", 0.6667, 0.3333, 0.2262], ["Ga", 0.8333, 0.6667, 0.2262], ["Ga", 0.8333, 0.1667, 0.2262], ["N", 0.1667, 0.6667, 0.2402], ["N", 0.3333, 1.0, 0.2402], ["N", 0.1667, 0.1667, 0.2402], ["N", 0.3333, 0.5, 0.2402], ["N", 0.5, 0.8333, 0.2402], ["N", 0.5, 0.3333, 0.2402], ["N", 0.6667, 0.6667, 0.2402], ["N", 0.8333, 1.0, 0.2402], ["N", 0.6667, 0.1667, 0.2402], ["N", 0.8333, 0.5, 0.2402], ["N", 0.0, 0.8333, 0.2402], ["N", 1.0, 0.3333, 0.2402], ["H", 0.3333, 1.0, 0.2624], ["H", 0.1667, 0.1667, 0.2624], ["H", 0.3333, 0.5, 0.2624], ["H", 0.5, 0.8333, 0.2624], ["H", 0.6667, 0.6667, 0.2624], ["H", 0.6667, 0.1667, 0.2624], ["H", 0.8333, 0.5, 0.2624], ["H", 0.0, 0.8333, 0.2624], ["H", 1.0, 0.3333, 0.2624], ["Hf", 0.3502, 0.9809, 0.674], ["O", 0.3295, 0.5397, 0.7603], ["Al", 0.8043, 0.4506, 0.6739], ["O", 0.537, 0.6405, 0.9714], ["N", 0.8325, 0.1373, 0.9537], ["O", 0.6561, 0.3635, 0.6507], ["O", 0.0318, 0.7432, 0.7029], ["O", 0.0912, 0.4572, 0.7951], ["N", 0.8363, 0.3359, 0.6968], ["Al", 0.758, 0.7676, 0.8258], ["O", 0.6839, 0.9904, 0.693], ["O", 0.7629, 0.5715, 0.691], ["O", 0.3792, 0.347, 0.6891], ["Al", 0.3187, 0.999, 0.9456], ["O", 0.814, 0.8421, 0.6942], ["O", 0.0044, 0.1019, 0.8239], ["Al", 0.2942, 0.6346, 0.8776], ["Hf", 0.3516, 0.6904, 0.7268], ["Al", 0.269, 0.2576, 0.9425], ["O", 0.9736, 0.5111, 0.959], ["O", 0.1425, 0.7364, 0.8013], ["Al", 0.9609, 0.8092, 0.9409], ["N", 0.3731, 0.7257, 0.806], ["O", 0.3913, 0.0481, 0.9103], ["O", 0.1326, 0.1869, 0.9159], ["O", 0.3862, 0.6652, 0.6511], ["Hf", 0.5285, 0.8996, 0.8326], ["O", 0.6813, 0.3101, 0.9585], ["O", 0.5656, 0.3117, 0.8371], ["Al", 0.1857, 0.6062, 0.8153], ["O", 0.4715, 0.0103, 0.9628], ["O", 0.8139, 0.672, 0.9624], ["O", 0.7481, 0.2764, 0.7853], ["O", 0.5031, 0.3142, 0.773], ["Al", 0.1548, 0.3959, 0.768], ["O", 0.9689, 0.545, 0.6533], ["O", 0.9871, 0.8166, 0.75], ["Hf", 0.6467, 0.0593, 0.7732], ["O", 0.7187, 0.0592, 0.8126], ["O", 0.3373, 0.2712, 0.8689], ["Al", 0.0117, 0.7226, 0.6654], ["O", 0.6728, 0.1662, 0.7363], ["Hf", 0.6903, 0.836, 0.7288], ["O", 0.9312, 0.8458, 0.8044], ["Al", 0.4914, 0.2919, 0.6711], ["Hf", 0.9568, 0.6934, 0.7866], ["O", 0.8646, 0.7199, 0.6469], ["O", 0.2076, 0.3539, 0.9622], ["N", 0.6922, 0.4968, 0.9044], ["N", 0.7203, 0.8919, 0.8472], ["Hf", 0.8149, 0.437, 0.9246], ["Al", 0.1547, 0.8857, 0.7328], ["Al", 0.9782, 0.1597, 0.7396], ["Al", 0.5209, 0.8308, 0.6705], ["Al", 0.3913, 0.1339, 0.7817], ["O", 0.5296, 0.6717, 0.9156], ["Al", 0.4286, 0.9123, 0.8902], ["O", 0.6855, 0.2427, 0.9034], ["O", 0.5765, 0.9473, 0.9131], ["O", 0.0154, 0.0259, 0.652], ["Al", 0.9445, 0.0926, 0.9291], ["O", 0.3851, 0.8395, 0.6952], ["N", 0.0117, 0.1507, 0.7007], ["Al", 0.2011, 0.3048, 0.8839], ["O", 0.5413, 0.5429, 0.6531], ["O", 0.3573, 0.4362, 0.8164], ["O", 0.2789, 0.6526, 0.96], ["Al", 0.3159, 0.8311, 0.7826], ["O", 0.5299, 0.841, 0.7493], ["N", 0.0199, 0.3483, 0.738], ["O", 0.2385, 0.5157, 0.699], ["O", 0.221, 0.0145, 0.7027], ["Al", 0.8642, 0.6759, 0.7235], ["Al", 0.0026, 0.4122, 0.8667], ["Al", 0.7141, 0.6911, 0.6688], ["O", 0.1948, 0.3515, 0.6549], ["O", 0.1487, 0.5695, 0.8523], ["Al", 0.4325, 0.5954, 0.7969], ["O", 0.8704, 0.1673, 0.6537], ["Hf", 0.637, 0.5936, 0.9345], ["N", 0.3404, 0.1497, 0.6508], ["O", 0.8462, 0.3213, 0.845], ["O", 0.0463, 0.2783, 0.8662], ["Hf", 0.6518, 0.1167, 0.938], ["O", 0.229, 0.0166, 0.7633], ["N", 0.1501, 0.8419, 0.9563], ["O", 0.108, 0.206, 0.7674], ["O", 0.7025, 0.6675, 0.7395], ["O", 0.5172, 0.7002, 0.6994], ["N", 0.2576, 0.4812, 0.8988], ["Hf", 0.6641, 0.8468, 0.8906], ["Hf", 0.1871, 0.1581, 0.6788], ["Hf", 0.0946, 0.0522, 0.7942], ["O", 0.8482, 0.0463, 0.8953], ["Hf", 0.5146, 0.2055, 0.8776], ["O", 0.4941, 0.9592, 0.6482], ["Al", 0.8311, 0.6674, 0.8884], ["O", 0.6816, 0.837, 0.6506], ["N", 0.4639, 0.7772, 0.8682], ["Al", 0.8576, 0.0131, 0.6735], ["Hf", 0.1175, 0.6622, 0.931], ["O", 0.2898, 0.1515, 0.8114], ["N", 0.9743, 0.6966, 0.9125], ["O", 0.7924, 0.5245, 0.8064], ["O", 0.4352, 0.4106, 0.9377], ["Al", 0.7371, 0.3505, 0.82], ["Al", 0.6786, 0.1519, 0.6983], ["O", 0.9726, 0.9732, 0.9543], ["Hf", 0.8637, 0.1101, 0.8471], ["N", 0.8451, 0.5444, 0.7517], ["Al", 0.3702, 0.5103, 0.6734], ["O", 0.8071, 0.696, 0.8536], ["O", 0.2444, 0.7839, 0.7458], ["Hf", 0.3476, 0.5433, 0.9371], ["O", 0.7923, 0.7801, 0.9128], ["N", 0.4974, 0.0382, 0.8587], ["O", 0.9786, 0.4608, 0.9014], ["O", 0.2725, 0.7559, 0.9018], ["N", 0.4561, 0.0097, 0.7887], ["O", 0.1735, 0.8395, 0.6494], ["Al", 0.3931, 0.3137, 0.8316], ["O", 0.5261, 0.1635, 0.6894], ["Hf", 0.8421, 0.3622, 0.7454], ["Hf", 0.6475, 0.5144, 0.7734], ["Hf", 0.0336, 0.3457, 0.691], ["O", 0.3046, 0.1405, 0.9608], ["O", 0.8175, 0.0173, 0.7516], ["N", 0.6216, 0.6527, 0.7982]]}, "definitions": "The barrier for holes is the channel's valence edge less the insulator's, and that for electrons is the insulator's conduction edge less the channel's. By our own rule, the glass's valence edge passes over one filled level for every 20 anions, which in oxides usually puts it 0.2 to 0.7 eV under the highest, and with nitrogen can put it further. Its conduction edge passes over up to as many empty levels that are spread over fewer than ten atoms.", "run_times": ["r²SCAN and HSE06 on the channel's crystal (4 atoms): 11 s on 16 vCPUs (Intel Xeon).", "melt, quench and vibrations of the glass with PET-MAD, 6 runs (115 atoms): 997 to 3,422 s each on 4 vCPUs (AMD EPYC, Intel Xeon).", "r²SCAN relaxation of the glass in the DFT code, 6 runs (115 atoms): 173 to 514 s each on 16 vCPUs (AMD EPYC, Intel Xeon).", "levels of the glass in the DFT code, once with HSE06 and twice with dielectric-dependent PBE0, 6 runs (115 atoms): 279 to 672 s each on 16 vCPUs (AMD EPYC, Intel Xeon).", "melt and quench of the insulator on the channel with PET-MAD, 10 runs (296 atoms): 812 to 3,243 s each on 16 vCPUs (AMD EPYC, Intel Xeon).", "r²SCAN relaxation of the stack in the DFT code, 10 runs (386 atoms): 370 to 688 s each on 16 vCPUs (AMD EPYC, Intel Xeon)."]}